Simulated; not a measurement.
{"formula": "Sr2AlWO6", "space_group": "I4/mmm", "property": "band gap and magnetic moments under pressure", "method": {"name": "r²SCAN+U (U = 3 eV on W), from cells of slightly less and more volume with the shape and atoms relaxed, at 0 K", "program": "dft", "known_error": "In our tests of r²SCAN on nine mostly stiff crystals without moments, the gap's dE/d ln V was on average 1.0 eV from the measured one and its dE/dP 7 meV per GPa, though a soft crystal's error per GPa can be many times that, and those tests say nothing of a magnet's slopes."}, "notes": ["The slopes leave out spin–orbit coupling, which can change them.", "The remaining notes are on the crystal's structure and ground state.", "The gap in r²SCAN+U may be too narrow, but a U on Mo or W can also open a gap in a crystal that is really a metal.", "The magnetic orders were compared without spin–orbit coupling, which is strong on W, and can change which is lowest.", "r²SCAN+U can choose the wrong magnetic order, or give one to a crystal that really has none.", "A U can give moments to a compound with one d electron that really has none, as it does the metal SrVO₃, and VO₂, whose ions really pair."], "caution": "The crystal's structure or ground state is in some doubt; see the notes after the results.", "structure": {"cell": {"a": 5.54, "c": 7.626}, "sites": [["Sr", "4d", 0, 0.5, 0.25], ["Al", "2a", 0, 0, 0], ["W", "2b", 0, 0, 0.5], ["O", "4e", 0, 0, 0.2503], ["O", "8h", 0.2437, 0.2437, 0]], "relaxed_in": "r²SCAN+U (U = 3 eV on W)", "starting_structure": "a calculated one, made by putting other elements into a structure from the Materials Project or the Crystallography Open Database and relaxing it with the learned potential PET-OMat"}, "values": {"gap_slope_with_pressure_meV_per_GPa": -10.5, "gap_slope_with_log_volume_eV": 1.96, "least_direct_gap_slope_with_log_volume_eV": 1.95, "log_moment_slope_with_log_volume": 0.32, "hydrostatic_bulk_modulus_GPa": 188}, "ground_state": {"method": "r²SCAN+U", "program": "dft", "energy_above_hull_meV_per_atom": 15, "band_gap_eV": 1.16, "band_gap_with_spin_orbit_eV": 1.13, "magnetic_order": "antiferromagnetic"}, "notes_on_the_results": {"notes": ["With 2% less and more volume (steps of 0.02 in ln V), and the shape and atoms relaxed, in the same magnetic order, the pressure changes by +3.92 and −3.59 GPa, which is a bulk modulus of 188 GPa. Each 1% of volume changes a by 0.34% and c by 0.32%.", "The r²SCAN+U gap changes by −40 meV when squeezed and by +39 meV when stretched, so dE/d ln V is 1.96 eV and dE/dP is −10.5 meV per GPa.", "The gap stays direct, so the least direct gap has nearly the same slope.", "The integral of the spin density's size, which is 0.11 μB per atom, changes by −0.65% when squeezed and by +0.64% when stretched, so d ln m/d ln V is 0.32.", "The remaining notes are on the crystal's structure and ground state.", "The crystal's relaxation began in space group C2/m with 10 atoms in the primitive cell, and ended within 0.03 Å of the higher symmetry of space group I4/mmm.", "The lowest calculated mixture of competing phases rests on the fitted energy of W, with which that metal's compounds are usually off by 0.1 eV for each of its atoms, and seldom by over 0.3. Alloys and other metal-rich compounds of W are left out in r²SCAN+U, and one of them might lower the mixture."]}, "run_times": {"this_property": ["r²SCAN+U relaxation in a fixed cell, 11 runs (20 atoms, 150 k-points, spin-polarised): from 24 s (1 step) to 79 s (4 steps) on 16 vCPUs (AMD EPYC), summing to 8.0 min.", "r²SCAN+U single point with band energies, 3 runs (20 atoms, 150 k-points, spin-polarised): from 28 s (bands at 101 k-points) to 29 s (bands at 102 k-points) on 16 vCPUs (AMD EPYC), summing to 85 s.", "Together these used 2.5 vCPU-hours."]}}